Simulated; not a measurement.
{"formula": "Li4Al3Ge3O12Br", "space_group": "P-43n", "property": "effective masses", "method": {"name": "r²SCAN without spin–orbit coupling or phonons, as the bare bands' conductivity masses, averaged over each edge's carriers at 300 K", "program": "The DFT code and BoltzTraP2 26.3.1", "known_error": "We have no test on bands as narrow as its holes', whose masses depend strongly on the functional, and whose real carriers often hop as small polarons, while in our tests the electrons' masses of 12 semiconductors were 8% off HSE06's."}, "notes": ["The distance to the next band is the least at one k-point, among the states within 0.1 eV of the edge.", "The remaining notes are on the crystal's structure and ground state.", "The gap in r²SCAN is typically 20 to 30% too narrow, by our tests."], "structure": {"cell": {"a": 8.645}, "sites": [["Li", "8e", 0.1791, 0.1791, 0.1791], ["Al", "6c", 0.25, 0.5, 0], ["Ge", "6d", 0.25, 0, 0.5], ["O", "24i", 0.0971, 0.3621, 0.6384], ["Br", "2a", 0, 0, 0]], "relaxed_in": "r²SCAN", "starting_structure": "a calculated one from the Materials Project"}, "values": {"electron_mass_mₑ": 0.5, "electron_density_of_states_mass_mₑ": 0.49, "effective_density_of_conduction_states_at_300_K_per_cm3": 8.6e+18, "conduction_bottom_at": "Γ", "distance_to_the_next_conduction_band_eV": 1.59, "hole_mass_mₑ": 35, "hole_density_of_states_mass_mₑ": 36, "effective_density_of_valence_states_at_300_K_per_cm3": 5.5e+21, "valence_top_at": "M", "distance_to_the_next_valence_band_eV": 0.0}, "ground_state": {"method": "r²SCAN", "program": "dft", "energy_above_hull_meV_per_atom": 2, "magnetic_order": "none"}, "notes_on_the_results": {"notes": ["The valence band comes within 0.02 eV of its top at Γ too.", "Two bands meet at the valence top, to within 5 meV."]}, "run_times": {"this_property": ["r²SCAN single point with band energies, 5 runs (46 atoms, 3×3×3 k-mesh): from 14 s (bands at 10 k-points) to 2.9 min (bands at 320 k-points) on 16 vCPUs (AMD EPYC), summing to 6.6 min.", "BoltzTraP2, band interpolation and Boltzmann transport (46 atoms, 7 bands, 52 irreducible k-points): 3 s on 4 vCPUs (AMD EPYC).", "Together these used 1.8 vCPU-hours."]}}